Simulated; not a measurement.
{"formula": "Hf3Ir3GaGe2", "space_group": "P-62m", "property": "orbital make-up of the electronic states", "method": {"name": "r²SCAN, with Löwdin's projections of the states", "program": "our DFT code", "known_error": "In our tests on 61 crystals, our DFT code and VASP agreed within 0.05 eV on a centre and 1 point on a share nine times in ten, but another choice of orbitals often changes a share by 10 to 60% of itself, and typically moves a centre by 0.1 eV, or by 0.3 for an early metal's d and 0.7 for a metal's p."}, "notes": ["Our DFT code projects the states on free atoms' orbitals, made orthogonal by Löwdin's method, and our own script averages over energy, so counts and shares are approximate.", "A shell's centre is the mean energy of the middle 80% of its filled states, over all its element's atoms, and its marks are the means around their 10% and 90% points. Its count includes its share of the bonds, so a formally empty shell has one too.", "Energies are from the Fermi level, and states are counted down to −12 eV, or −17 for Hf 5d, Ga 4s, Ga 4p, Ge 4s and Ge 4p. A shell may have gaps between its marks, so its centre is a mean and needn't be a level. Weight in a distant band can pull a mark far out, and the centre too.", "Densities of states are of both spins, and are converged to about 5%, except beside narrow peaks and in dips. Those at the Fermi level are averaged over about 0.1 eV, so beside a steep edge they take in its tail.", "The rest of the states lies in shells that aren't named, such as most elements' outer s, or in no orbital, as between the atoms. Most metals' empty p shells aren't projected on, so their neighbours' counts and shares take in part of that weight.", "These states are calculated without spin–orbit coupling, which would split Hf 5d and Ir 5d."], "structure": {"cell": {"a": 6.522, "c": 3.997}, "sites": [["Hf", "3f", 0.4306, 0, 0], ["Ir", "3g", 0.7536, 0, 0.5], ["Ga", "1a", 0, 0, 0], ["Ge", "2d", "1/3", "2/3", 0.5]], "relaxed_in": "r²SCAN", "starting_structure": "a calculated one, made by putting other elements into a structure from the Materials Project or the Crystallography Open Database and relaxing it with the learned potential PET-OMat"}, "values": {"filled_shells": {"Hf 5d": {"electrons_per_atom": 3.0, "centre_eV": -3.19, "lower_mark_eV": -7.7, "upper_mark_eV": -0.8}, "Ir 5d": {"electrons_per_atom": 8.0, "centre_eV": -3.52, "lower_mark_eV": -5.8, "upper_mark_eV": -1.6}, "Ga 4s": {"electrons_per_atom": 1.1, "centre_eV": -8.02, "lower_mark_eV": -9.5, "upper_mark_eV": -2.5}, "Ga 4p": {"electrons_per_atom": 2.5, "centre_eV": -4.06, "lower_mark_eV": -7.1, "upper_mark_eV": -0.9}, "Ge 4s": {"electrons_per_atom": 1.2, "centre_eV": -10.27, "lower_mark_eV": -11.5, "upper_mark_eV": -6.0}, "Ge 4p": {"electrons_per_atom": 3.0, "centre_eV": -4.29, "lower_mark_eV": -6.7, "upper_mark_eV": -1.5}}, "states_at_the_fermi_level_per_eV_per_atom": 0.32, "mean_states_per_eV_per_atom_in_ranges_from_the_fermi_level": {"−1.5 to 0 eV": 0.38, "−0.3 to 0 eV": 0.25, "0 to 0.3 eV": 0.45, "0 to 1.5 eV": 0.48}, "shares_at_the_fermi_level_percent": {"Hf 5d": 48, "Ir 5d": 34, "Ga 4p": 6, "Ge 4p": 6, "Ge 4s": 1, "the rest": 6}, "states_at_the_fermi_level_per_eV_per_atom_of_its_element": {"Hf 5d": 0.46, "Ir 5d": 0.32, "Ga 4s": 0.006, "Ga 4p": 0.17, "Ge 4s": 0.012, "Ge 4p": 0.079}}, "ground_state": {"method": "r²SCAN", "program": "our DFT code", "energy_above_hull_meV_per_atom": 0, "magnetic_order": "none"}, "notes_on_the_results": {"notes": ["Within 1.5 eV of the Fermi level the density of states, per eV and atom and averaged over about 0.1 eV, is highest (0.76) at +0.75 eV. It stays above half of that from +0.58 to +0.93 eV. Within 1.5 eV of the Fermi level it is lowest (0.22) at −0.25 eV."]}, "run_times": {"this_property": ["Our DFT code, r²SCAN single point with density of states (9 atoms, 441 k-points, 2,448-point k-mesh for the density of states): 29 s on 16 vCPUs (AMD EPYC)."]}}